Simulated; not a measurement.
{"formula": "LaNi2Ge2", "space_group": "P4/nmm", "property": "Bader charges", "method": {"name": "r²SCAN, with Bader's analysis of the density", "program": "our DFT code", "known_error": "In our tests on over 100 crystals, our DFT code's and VASP's mean charges of an element differed by 0.01 e in the median, and by about 0.3 e at most, in perchlorates, where our DFT code's match a calculation with all the electrons."}, "notes": ["Sites are numbered by element in the order of the structure's list, and are given only where an element's atoms differ by 0.05 e or more.", "A Bader charge is not an oxidation state: in a salt it's usually smaller, and in an alloy it also counts how the atoms share the space.", "Our own script averages the atoms' charges, and gives any maximum of the density on a bond between two like atoms of a non-metal or metalloid to those atoms.", "Electrons between the atoms, as in an electride, count as an atom's unless the density has a maximum there."], "structure": {"origin_choice": 2, "cell": {"a": 4.197, "c": 9.69}, "sites": [["La", "2c", 0.25, 0.25, 0.2492], ["Ni", "2a", 0.75, 0.25, 0], ["Ni", "2c", 0.25, 0.25, 0.6227], ["Ge", "2b", 0.75, 0.25, 0.5], ["Ge", "2c", 0.25, 0.25, 0.8762]], "relaxed_in": "r²SCAN", "starting_structure": "a calculated one from the Open Quantum Materials Database"}, "values": {"mean_charges_e": {"La": 1.54, "Ni": -0.41, "Ge": -0.36}, "charges_of_unlike_sites_e": {"Ni1": -0.32, "Ni2": -0.5, "Ge1": -0.25, "Ge2": -0.47}, "mean_basin_volumes_Å3": {"La": 20.4, "Ni": 14.6, "Ge": 17.9}}, "ground_state": {"method": "r²SCAN", "program": "our DFT code", "energy_above_hull_meV_per_atom": 0, "magnetic_order": "none"}, "run_times": {"this_property": ["Our DFT code, r²SCAN single point with Bader charges (10 atoms, 576 k-points): 41 s on 4 vCPUs (AMD EPYC)."]}}